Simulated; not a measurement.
{"material": "amorphous SiO₂/largely crystalline HfO₂ with an oxide layer of 75% Li and 25% V", "family": "dipole layers between amorphous silica and largely crystalline hafnia", "design": {"dopant": "V", "codopant": "Li", "share": 75}, "added_cations_1e14_per_cm2": {"Li": 5.44, "V": 1.81}, "method": "Learned potentials made this structure. NEP89 quenched the two films, and PET-MAD relaxed them, and then, with every mass set to 25 u, melted the middle of the stack at 5000 K, held it at 3200 K for 4.5 ps, cooled it to 1400 K in 9 ps and then to 100 K, and relaxed it. r²SCAN at 500 eV (PAW, Γ point, dipole correction) then relaxed it for up to 12 steps, towards 0.12 eV/Å. Atoms tagged 0 stayed where the potentials put them, and those tagged 2 moved as one body. The undoped stacks' and crystalline oxides' values were calculated beforehand in the DFT code, with the same PAW files. A threshold shift is the vacuum step of a blank, which is the same stack with a layer of HfO₂, less this stack's.", "check_against_measurements": "This method missed its check: for six elements, differences between mean shifts were 0.32 V off, where 0.25 was allowed and predicting no change gives 0.44. That supports a large change's direction, and not its size. The other quantities are unchecked. No measured shift was compared for Li. No measured shift was compared for V.", "limits": "There is no silicon channel, gate metal or fixed charge, and the layer was put at the interface by hand. The potentials have no explicit long-range electrostatics. PET-MAD's energies favour large dipoles more than r²SCAN's do, so it probably exaggerates differences between layers. The slab's free faces can set its gap. The melt's height is fixed by an assumed volume for each oxide, which the added thickness mostly repeats.", "note": "This is one small glass. Its step scatters from glass to glass by 0.6 to 1.2 V, depending on the layer, so only the mean of many is a prediction. A state's shares are as the DFT code divides it among the atoms, and another division would give other shares.", "zero_of_the_shifts": "The blank only adds HfO₂ to HfO₂, which should shift nothing, yet its vacuum step lies 0.26 ± 0.05 V from that of the stack with no layer, for an unknown cause. So the zero of these shifts is unsure by about that much, and those from the blank were mostly more negative than the measured ones.", "threshold_shift_of_all_cells_V": {"mean": -0.813, "standard_error": 0.087, "cells": 126, "mean_from_the_stack_with_no_layer": -0.547}, "r2SCAN": {"vacuum_step_hafnia_less_silica_eV": -0.521, "slab_gap_eV": 2.207, "highest_filled_state_shares": {"O": 0.94, "Si": 0.03, "Hf": 0.03, "V": 0.0, "Li": 0.01}, "lowest_empty_state_shares": {"O": 0.28, "Si": 0.01, "Hf": 0.03, "V": 0.69, "Li": 0.0}, "threshold_shift_V": -1.169, "largest_force_left_eV_per_angstrom": 0.107, "dopants": {"Li": {"effective_coordination_number": 2.83, "oxygen_bond_angstrom": 1.938, "share_of_its_oxygens_on_Si": 0.47, "share_of_its_oxygens_on_Hf": 0.59}, "V": {"effective_coordination_number": 3.85, "oxygen_bond_angstrom": 1.705, "share_of_its_oxygens_on_Si": 0.25, "share_of_its_oxygens_on_Hf": 0.5}}, "Si_O_Si_bridges": 44, "oxygens_on_one_Si": 9, "O_O_bonds": 0}, "structure_from_the_learned_potentials": {"cell_angstrom": [10.5, 10.5, 28.0], "elements": "O O O O O O O O O Si O O Si Si O Si Si Si O O O O O O O Si O O O O O Si O O O O O O O O O O Si Si Si O Si O O O Si O O O Si Si O O Si Si Si O Si O Si Si O O Si O Si Si O Hf O O O O O O O Hf Hf O O O Hf Hf O Hf O O O Hf Hf O Hf O O O Hf O O O O O O Hf O O O O Hf O O Hf O Hf Hf O O O O Hf O Hf O O O O O Hf O Hf Hf O Hf Hf O Hf O Hf O O V Li V O O Li Li O Li O O O Li O O Li", "tags": "1001000100101011101011011101100011011110001100100000001011101111101100002221211212211121211222111111121212112122211111221221121112222212212221221111111111111111", "positions_angstrom": [[1.798, 2.213, 10.166], [7.977, 2.748, 6.814], [0.426, 9.484, 7.396], [9.392, 0.302, 14.095], [2.584, 2.646, 5.686], [4.185, 0.449, 6.148], [9.515, 9.741, 5.21], [1.478, 5.442, 9.721], [2.039, 4.202, 7.713], [7.746, 1.691, 8.009], [0.144, 9.712, 12.15], [6.371, 1.012, 7.553], [2.4, 0.788, 9.417], [0.568, 9.525, 5.77], [5.274, 3.642, 13.223], [5.304, 5.141, 9.679], [1.61, 5.668, 11.344], [9.56, 9.828, 8.184], [6.357, 10.116, 10.192], [1.297, 8.131, 5.272], [8.616, 5.975, 10.168], [4.02, 0.588, 9.67], [8.597, 4.931, 5.572], [8.627, 8.134, 11.724], [7.548, 2.003, 9.6], [1.887, 2.584, 11.775], [0.085, 3.268, 6.184], [7.238, 5.676, 15.092], [5.466, 6.334, 10.706], [8.351, 9.051, 7.429], [9.152, 0.88, 8.014], [5.559, 10.349, 6.806], [3.46, 2.321, 12.109], [0.312, 6.594, 11.631], [2.138, 6.81, 7.448], [1.63, 10.062, 9.948], [9.555, 9.346, 9.693], [6.082, 1.726, 11.743], [1.453, 4.147, 11.91], [9.245, 4.48, 8.156], [2.243, 1.184, 7.839], [7.773, 6.522, 7.524], [9.16, 6.592, 11.602], [4.381, 7.379, 11.688], [9.147, 3.828, 6.648], [1.614, 5.299, 5.39], [4.971, 2.902, 11.803], [8.038, 7.598, 5.187], [1.598, 0.23, 5.437], [6.657, 4.666, 8.783], [1.607, 3.85, 6.194], [4.051, 5.562, 8.706], [10.165, 6.702, 6.552], [6.602, 9.758, 5.666], [7.067, 0.942, 10.746], [1.216, 6.734, 6.113], [0.925, 1.658, 12.696], [5.383, 7.114, 12.96], [4.9, 9.703, 9.592], [2.69, 1.112, 6.269], [8.619, 6.376, 14.559], [3.009, 6.366, 11.638], [9.306, 9.523, 11.253], [4.292, 8.457, 10.382], [0.42, 0.254, 13.381], [8.066, 5.465, 8.704], [4.902, 3.758, 10.461], [8.339, 0.307, 11.564], [8.619, 6.443, 6.151], [5.19, 9.317, 8.038], [2.451, 5.576, 8.461], [8.099, 9.102, 5.817], [5.553, 4.021, 20.996], [4.084, 7.521, 22.383], [2.788, 2.274, 22.758], [4.96, 0.418, 17.623], [5.23, 9.271, 22.809], [9.267, 7.191, 17.838], [5.589, 9.282, 14.659], [8.083, 4.022, 20.806], [4.095, 5.922, 18.396], [6.67, 5.771, 21.287], [1.419, 2.274, 21.283], [3.449, 8.647, 12.629], [7.086, 5.607, 19.13], [1.821, 4.235, 17.014], [1.42, 9.273, 21.281], [5.816, 2.202, 17.433], [10.481, 2.271, 22.81], [9.274, 10.488, 19.081], [3.172, 9.086, 16.022], [2.789, 9.276, 22.756], [2.787, 5.777, 22.757], [4.083, 0.521, 22.386], [2.946, 4.42, 18.753], [1.706, 7.364, 17.026], [8.124, 3.827, 18.686], [0.484, 9.491, 19.025], [1.706, 2.386, 19.194], [9.471, 1.887, 18.603], [5.926, 7.256, 14.811], [2.833, 7.523, 20.799], [2.992, 9.286, 18.464], [5.228, 5.77, 22.808], [4.218, 6.581, 15.64], [8.038, 5.774, 22.762], [4.914, 3.319, 15.894], [3.635, 9.737, 14.249], [0.303, 4.024, 20.997], [7.277, 3.541, 16.975], [0.304, 7.523, 20.996], [10.482, 9.273, 22.809], [9.334, 7.522, 22.389], [9.949, 6.037, 15.42], [4.041, 1.194, 14.425], [3.269, 0.811, 18.659], [5.996, 7.898, 17.173], [7.498, 7.458, 18.493], [4.082, 4.02, 22.387], [8.084, 0.523, 20.804], [9.75, 10.153, 16.898], [8.04, 2.274, 22.763], [8.085, 7.522, 20.804], [3.92, 7.585, 17.357], [9.887, 4.264, 17.89], [6.671, 2.273, 21.288], [1.368, 5.631, 19.178], [7.541, 9.384, 19.069], [9.89, 2.19, 15.866], [2.833, 0.523, 20.8], [5.555, 0.523, 20.996], [9.336, 0.521, 22.387], [0.305, 0.523, 20.992], [1.418, 5.774, 21.283], [0.608, 2.634, 17.503], [5.23, 2.272, 22.813], [6.671, 9.272, 21.286], [1.398, 9.391, 17.119], [5.557, 7.522, 20.995], [9.333, 4.022, 22.39], [8.039, 9.275, 22.761], [0.266, 6.005, 17.308], [2.831, 4.023, 20.802], [10.48, 5.773, 22.811], [9.026, 0.765, 15.762], [7.508, 9.418, 13.712], [4.12, 2.896, 14.43], [7.386, 0.892, 16.141], [1.867, 0.918, 17.17], [0.791, 3.552, 9.143], [2.036, 8.971, 11.313], [6.816, 2.308, 19.193], [6.028, 9.817, 16.494], [1.469, 10.174, 14.428], [8.754, 5.86, 12.973], [8.038, 7.909, 14.592], [6.642, 4.042, 15.303], [2.684, 3.649, 14.435], [4.167, 2.724, 18.477], [2.975, 5.134, 15.586]]}, "structure_after_r2SCAN": {"cell_angstrom": [10.5, 10.5, 28.0], "elements": "O O O O O O O O O Si O O Si Si O Si Si Si O O O O O O O Si O O O O O Si O O O O O O O O O O Si Si Si O Si O O O Si O O O Si Si O O Si Si Si O Si O Si Si O O Si O Si Si O Hf O O O O O O O Hf Hf O O O Hf Hf O Hf O O O Hf Hf O Hf O O O Hf O O O O O O Hf O O O O Hf O O Hf O Hf Hf O O O O Hf O Hf O O O O O Hf O Hf Hf O Hf Hf O Hf O Hf O O V Li V O O Li Li O Li O O O Li O O Li", "tags": "1001000100101011101011011101100011011110001100100000001011101111101100002221211212211121211222111111121212112122211111221221121112222212212221221111111111111111", "positions_angstrom": [[1.769, 2.163, 10.158], [7.977, 2.748, 6.814], [0.426, 9.484, 7.396], [9.4, 0.377, 14.118], [2.584, 2.646, 5.686], [4.185, 0.449, 6.148], [9.515, 9.741, 5.21], [1.475, 5.448, 9.714], [2.039, 4.202, 7.713], [7.746, 1.691, 8.009], [0.129, 9.734, 12.166], [6.371, 1.012, 7.553], [2.401, 0.754, 9.41], [0.568, 9.525, 5.77], [5.249, 3.662, 13.179], [5.299, 5.13, 9.685], [1.599, 5.67, 11.336], [9.56, 9.828, 8.184], [6.376, 10.128, 10.166], [1.297, 8.131, 5.272], [8.61, 5.968, 10.17], [4.023, 0.578, 9.663], [8.597, 4.931, 5.572], [8.622, 8.143, 11.69], [7.549, 2.017, 9.595], [1.871, 2.571, 11.756], [0.085, 3.268, 6.184], [7.247, 5.748, 15.095], [5.448, 6.301, 10.737], [8.351, 9.051, 7.429], [9.152, 0.88, 8.014], [5.559, 10.349, 6.806], [3.44, 2.306, 12.075], [0.302, 6.596, 11.615], [2.138, 6.81, 7.448], [1.66, 10.003, 9.931], [9.572, 9.367, 9.696], [6.067, 1.721, 11.735], [1.435, 4.135, 11.867], [9.245, 4.48, 8.156], [2.243, 1.184, 7.839], [7.773, 6.522, 7.524], [9.151, 6.603, 11.596], [4.372, 7.378, 11.72], [9.147, 3.828, 6.648], [1.614, 5.299, 5.39], [4.947, 2.891, 11.78], [8.038, 7.598, 5.187], [1.598, 0.23, 5.437], [6.657, 4.666, 8.783], [1.607, 3.85, 6.194], [4.051, 5.562, 8.706], [10.165, 6.702, 6.552], [6.602, 9.758, 5.666], [7.068, 0.954, 10.741], [1.216, 6.734, 6.113], [0.901, 1.68, 12.694], [5.367, 7.107, 12.996], [4.913, 9.699, 9.596], [2.69, 1.112, 6.269], [8.622, 6.459, 14.56], [2.992, 6.364, 11.647], [9.301, 9.538, 11.255], [4.343, 8.458, 10.412], [0.408, 0.281, 13.393], [8.066, 5.465, 8.704], [4.881, 3.732, 10.425], [8.339, 0.327, 11.559], [8.619, 6.443, 6.151], [5.19, 9.317, 8.038], [2.451, 5.576, 8.461], [8.099, 9.102, 5.817], [5.568, 4.22, 21.019], [4.098, 7.721, 22.406], [2.802, 2.474, 22.781], [4.987, 0.575, 17.656], [5.244, 9.47, 22.832], [9.297, 7.373, 17.854], [5.598, 9.343, 14.626], [8.097, 4.222, 20.829], [4.12, 6.062, 18.444], [6.684, 5.97, 21.31], [1.434, 2.474, 21.306], [3.438, 8.646, 12.642], [7.113, 5.8, 19.153], [1.831, 4.394, 17.02], [1.435, 9.472, 21.304], [5.826, 2.361, 17.483], [10.496, 2.47, 22.833], [9.301, 10.676, 19.117], [3.216, 9.238, 16.064], [2.803, 9.475, 22.779], [2.801, 5.976, 22.78], [4.098, 0.72, 22.409], [2.935, 4.586, 18.773], [1.719, 7.521, 17.06], [8.132, 4.014, 18.706], [0.525, 9.691, 19.063], [1.701, 2.573, 19.206], [9.478, 2.055, 18.606], [5.923, 7.316, 14.842], [2.848, 7.722, 20.822], [3.018, 9.453, 18.49], [5.243, 5.97, 22.832], [4.192, 6.708, 15.681], [8.052, 5.973, 22.786], [4.947, 3.375, 15.855], [3.631, 9.78, 14.252], [0.318, 4.223, 21.02], [7.28, 3.703, 17.008], [0.319, 7.723, 21.019], [10.496, 9.472, 22.832], [9.349, 7.722, 22.412], [9.955, 6.149, 15.428], [4.022, 1.247, 14.399], [3.277, 0.972, 18.672], [6.011, 8.034, 17.181], [7.528, 7.638, 18.509], [4.097, 4.22, 22.41], [8.098, 0.722, 20.827], [9.777, 10.298, 16.923], [8.054, 2.474, 22.787], [8.099, 7.721, 20.828], [3.932, 7.718, 17.4], [9.902, 4.428, 17.915], [6.685, 2.472, 21.312], [1.373, 5.809, 19.194], [7.578, 9.566, 19.079], [9.915, 2.326, 15.86], [2.848, 0.722, 20.823], [5.57, 0.722, 21.02], [9.35, 0.721, 22.41], [0.319, 0.722, 21.016], [1.433, 5.974, 21.306], [0.616, 2.792, 17.506], [5.244, 2.471, 22.836], [6.686, 9.472, 21.309], [1.42, 9.541, 17.149], [5.572, 7.721, 21.019], [9.348, 4.221, 22.413], [8.053, 9.474, 22.785], [0.274, 6.162, 17.319], [2.845, 4.222, 20.825], [10.495, 5.972, 22.834], [9.05, 0.898, 15.778], [7.459, 9.538, 13.793], [4.12, 2.947, 14.424], [7.407, 1.035, 16.127], [1.884, 1.076, 17.182], [0.812, 3.542, 9.162], [2.005, 8.967, 11.356], [6.837, 2.488, 19.228], [5.995, 9.954, 16.481], [1.47, 10.205, 14.424], [8.756, 5.9, 12.984], [8.042, 7.987, 14.574], [6.719, 4.071, 15.279], [2.688, 3.714, 14.433], [4.169, 2.892, 18.488], [2.945, 5.252, 15.549]]}, "run_times": ["melt and quench of 2 cells with the learned potential PET-MAD, 64 runs (160 atoms): 2,052 to 5,844 s each on 4 vCPUs (AMD EPYC, Intel Xeon).", "r²SCAN relaxation, 127 runs (160 atoms): 99 to 671 s each on 16 vCPUs (AMD EPYC, Intel Xeon).", "HSE06 single point, 4 runs (160 atoms): 463 to 882 s each on 16 vCPUs (AMD EPYC, Intel Xeon)."]}